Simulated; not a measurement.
{"formula": "CuFe2O4", "space_group": "Imma", "property": "relaxed structure and formation energy", "method": {"name": "r²SCAN+U (U = 2.5 eV on Fe)", "program": "dft", "known_error": "On oxides and halides with a U in our tests, it missed measured formation enthalpies by 0.03 eV per atom and volumes by 1% on average. Its competing phases and elements may have used any of our builds. Put on one zero, their energies agreed within 0.13 meV per atom in nine of ten, but about one magnetic run in fifty ended in another state."}, "notes": ["A learned potential took the relaxation's first steps, and DFT finished it. No distortion of lower symmetry was looked for, except any that an order of spins or orbitals brings, so the crystal may be unstable against one.", "The hull is built from a list of measured and predicted phases of these elements, in the same method. Most of those were relaxed by a learned potential and then loosely by DFT, which in a few left the potential's cell as it was.", "The energies of the metals with a U, and of O₂, F₂ and Cl₂, each have a shift that is fitted to measured formation enthalpies.", "A label such as Fe1 counts that element's sites, in the structure's order.", "The formation energy is relative to fcc Cu, Fe's fitted energy and O₂'s fitted energy.", "r²SCAN binds monovalent Cu in oxides too weakly against divalent Cu and the metal, by about 0.1 eV for each Cu atom in our test against measurement. So it makes Cu₂O unstable against CuO and Cu, though the real one is stable.", "r²SCAN+U can choose the wrong magnetic order, or give one to a crystal that really has none."], "caution": "Some of these results are doubtful; see the notes after them.", "structure": {"cell": {"a": 5.76, "b": 5.819, "c": 8.852}, "sites": [["Cu", "4c", 0.25, 0.25, 0.25], ["Fe", "4a", 0, 0, 0], ["Fe", "4e", 0, 0.25, 0.6403], ["O", "8h", 0, 0.0194, 0.2352], ["O", "8i", 0.2361, 0.25, 0.9834]], "relaxed_in": "r²SCAN+U (U = 2.5 eV on Fe)", "before_relaxation": {"source": "a calculated one from the Open Quantum Materials Database", "space_group": "Imma", "cell": {"a": 5.818, "b": 5.886, "c": 8.606}, "sites": [["Cu", "4c", 0.25, 0.25, 0.25], ["Fe", "4a", 0, 0, 0], ["Fe", "4e", 0, 0.25, 0.6397], ["O", "8h", 0, 0.0208, 0.2376], ["O", "8i", 0.2347, 0.25, 0.9884]]}}, "values": {"formation_energy_eV_per_atom": -1.422, "energy_above_hull_meV_per_atom": 35, "band_gap_eV": 1.0, "gap_is_direct": false, "least_direct_gap_eV": 1.08, "density_g_per_cm3": 5.36, "volume_Å3_per_atom": 10.6, "magnetic_order": "ferrimagnetic", "kind_of_order_is_decided_in_this_method": true, "net_moment_μB_per_formula_unit": 1.0, "dimensions_of_bonding": 3, "is_polar": false, "nearest_neighbours_Å": {"Fe–O": 1.87, "Cu–O": 1.97}, "neighbours": {"Cu": "6 O (4 at 1.97 and 2 at 2.36 Å) [CuO₆ octahedron, uneven bonds, angles 85 to 95°]", "Fe1": "6 O (4 at 2.00 and 2 at 2.09 Å) [FeO₆ octahedron, angles 86 to 94°]", "Fe2": "4 O (2 at 1.87 and 2 at 1.92 Å) [FeO₄ tetrahedron]", "O1": "2 Fe at 1.92 and 2.09 Å and 2 Cu at 1.97 Å", "O2": "3 Fe (1 at 1.87 and 2 at 2.00 Å) and 1 Cu at 2.36 Å"}, "shortest_distances_of_other_pairs_Å": {"Cu–Cu": 2.88, "Fe–Fe": 2.91, "Cu–Fe": 3.01}, "lowest_mixture_of_other_formulas": [{"formula": "Fe2O3", "space_group": "R-3c", "share_of_atoms": 0.714, "formation_energy_eV_per_atom": -1.703, "structure_is_from": "the Materials Project"}, {"formula": "CuO", "space_group": "C2/c", "share_of_atoms": 0.286, "formation_energy_eV_per_atom": -0.845, "structure_is_from": "the Materials Project"}], "energy_above_that_mixture_meV_per_atom": 35}, "measured": ["Measured on CuFe2O4 (phase not stated): density 5.42 g/cm³ (X-ray density).", "Measured on CuFe2O4 (tetragonal spinel, I41/amd): density 5.35 g/cm³ (X-ray density).", "Measured on CuFe2O4 (phase not stated): density 5.4 g/cm³.", "Measured on CuFe2O4 (phase not stated): formation enthalpy -966.5 kJ/mol, or -1.431 eV/atom (298 K).", "Measured on CuFe2O4 (phase not stated): formation enthalpy -230.69 kcal/mol, or -1.4291 eV/atom (single crystal, 298 K).", "Measured on CuFe2O4 (α): formation enthalpy -967.97 kJ/mol, or -1.4332 eV/atom (298 K).", "Measured on CuFe2O4 (spinel, Fd-3m): saturation moment per atom 0.186 μB (0 K).", "Measured on CuFe2O4 (inverse spinel, Fd-3m): saturation moment per atom 0.186 μB."], "notes_on_the_results": {"notes": ["Another structure of this formula, one from the Materials Project in space group I4_1/amd, lies 68 meV per atom above the crystal.", "Occupations of the d shells' natural orbitals, out of 1 for each spin, with U = 2.5 eV on Fe: Fe1, majority 1.00 × 3, 0.99, 0.98 and minority 0.29, 0.26, 0.10, 0.09 × 2; Fe2, majority 0.99 × 5 and minority 0.22, 0.21 × 2, 0.14, 0.13.", "The band gap is indirect, from Γ to the zone-boundary point k = (0.5, 0, 0.5). Both edges of the gap belong to the minority spin. The least direct gap within one spin lies at a point near k = (0.2, 0, 0). Here k is in the reciprocal axes of the conventional cell.", "The crystal has moments on Cu, which has no U, and in our tests on such compounds the gap in r²SCAN+U was typically a third of HSE06's."]}, "run_times": {"relaxation_and_ground_state": ["The learned potential PET-OMat, first guess at the structure, which DFT may not use (14 atoms): 9 s on 4 vCPUs (AMD EPYC).", "r²SCAN+U single point, 15 runs (14 atoms): from 15 s (72 k-points, spin-polarised) to 58 s (245 k-points, spin-polarised) on 4 vCPUs, summing to 5.5 min.", "r²SCAN+U single point, 16 runs (spin-polarised): from 10 s (14 atoms, 5×5×5 k-mesh, light settings) to 31 s (28 atoms, 64 k-points, light settings) on 16 vCPUs (AMD EPYC), summing to 4.7 min.", "r²SCAN+U relaxation, 2 runs (14 atoms, 5×5×5 k-mesh, spin-polarised, 6 steps): 17 to 18 s each on 16 vCPUs (AMD EPYC).", "r²SCAN+U relaxation, 3 runs (14 atoms, spin-polarised): from 47 s (72 k-points, 7 steps) to 2.0 min (5×5×5 k-mesh, 7 steps) on 4 vCPUs (Intel Xeon), summing to 3.7 min.", "r²SCAN+U single point (14 atoms, 72 k-points, spin-polarised): 1.9 min on 4 vCPUs (AMD EPYC).", "r²SCAN+U single point with band energies, 3 runs (14 atoms, 245 k-points, spin-polarised): from 30 s (bands at 36 k-points) to 79 s (bands at 22 k-points) on 4 vCPUs (Intel Xeon), summing to 2.5 min.", "Together these used 2.3 vCPU-hours."]}}